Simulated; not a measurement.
{"formula": "TlBi2CrO6", "space_group": "R3", "property": "band gap", "method": {"name": "HSE06, without phonons or spin–orbit coupling, but for the values that name the coupling", "program": "dft", "known_error": "In our tests on 44 magnetic insulators of 3d metals, HSE06 missed the measured gap, mostly an edge of absorption, by 0.7 eV on average, and was usually too wide."}, "notes": ["That is with the moments along c, and is only an estimate, since a magnet's band edges may be other states in the two methods.", "Coordinates of k are in the reciprocal axes of the conventional cell.", "The remaining notes are on the crystal's structure and ground state.", "r²SCAN+U can choose the wrong magnetic order, or give one to a crystal that really has none."], "caution": "The crystal's structure or ground state is in some doubt; see the notes after the results.", "values": {"band_gap_eV": 2.33, "gap_type": "direct", "valence_top_at": "zone-boundary point k = (0, 0.5, 1)", "conduction_bottom_at": "zone-boundary point k = (0, 0.5, 1)", "least_direct_gap_eV": 2.33, "band_gap_with_spin_orbit_eV": 2.28, "sizes_of_the_largest_moments_within_atomic_spheres_μB": {"Cr": 2.48}}, "structure": {"cell": {"a": 5.791, "c": 14.228}, "sites": [["Bi", "3a", 0, 0, 0], ["Bi", "3a", 0, 0, 0.4932], ["Tl", "3a", 0, 0, 0.2243], ["Cr", "3a", 0, 0, 0.7089], ["O", "9b", 0.0988, 0.3874, 0.2814], ["O", "9b", 0.0842, 0.7416, 0.7744]], "relaxed_in": "r²SCAN+U (U = 1 eV on Cr)", "starting_structure": "a guess, made by putting other elements into a known structure and scaling its cell"}, "ground_state": {"method": "r²SCAN+U", "program": "dft", "energy_above_hull_meV_per_atom": 97, "band_gap_eV": 1.38, "band_gap_with_spin_orbit_eV": 1.32, "magnetic_order": "ferromagnetic", "kind_of_order_is_decided_in_this_method": false}, "notes_on_the_results": {"notes": ["Both edges belong to the majority spin.", "The gap with spin–orbit coupling is HSE06's, less the 0.05 eV that the coupling takes from the gap in r²SCAN+U on this structure.", "The remaining notes are on the crystal's structure and ground state.", "The magnetic order is undecided, since the lowest states are too close to rank with confidence.", "The gap depends on the order: in r²SCAN+U and on the same k-points, another state, with opposed spins and no net moment, has a gap that is 0.25 eV wider."]}, "run_times": {"this_property": ["HSE06 single point (10 atoms, 4×4×4 k-mesh, spin-polarised): 27 s on 16 vCPUs (Intel Xeon)."]}}